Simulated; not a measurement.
{"formula": "EuIrGe3", "space_group": "I4mm", "property": "the elastic constants, and the bulk, shear and Young's moduli", "method": {"name": "small strains, starting from the crystal as relaxed in rev-vdW-DF2", "program": "VASP 6.6.1", "run_in": "rev-vdW-DF2", "as_run": ["VASP strained the relaxed crystal, in rev-vdW-DF2."], "in_general": "The cell is strained slightly along each independent direction, its atoms are relaxed, and the elastic constants are read from the stresses, in the ground state's own method and magnetic order. The moduli are Hill's means for a dense polycrystal at 0 K. They say how a perfect crystal gives at first, and nothing of when it yields or breaks. Our DFT code, VASP or ABINIT gives the forces and stresses, and our own scripts fit the constants to them. Outside our DFT code they also relax the atoms, and they correct VASP's stress for its cutoff."}, "notes": ["VASP strained the relaxed crystal, in rev-vdW-DF2."], "structure": {"cell": {"a": 4.435, "c": 10.053}, "sites": [["Eu", "2a", 0, 0, 0], ["Ir", "2a", 0, 0, 0.347], ["Ge", "2a", 0, 0, 0.5844], ["Ge", "4b", 0, 0.5, 0.2419]], "relaxed_in": "rev-vdW-DF2", "starting_structure": "a calculated one from the Materials Project"}, "values": {"bulk_modulus_in_GPa": null, "shear_modulus_in_GPa": null, "Young's_modulus_in_GPa": null}, "notes_on_the_results": {"notes": ["Stiffness: no result. A strained cell's calculation didn't finish."]}, "run_times": {"this_calculation": ["The learned potential PET-OMat, finite-difference Hessian to precondition DFT's relaxation, 5 runs (10 atoms): 8 to 10 s each on 4 vCPUs (Intel Xeon), summing to 44 s.", "VASP, rev-vdW-DF2 relaxation in a fixed cell for the elastic constants, 4 runs (10 atoms, 11×11×11 k-mesh, spin-polarised, 3 steps): 3.2 to 5.7 h each on 16 vCPUs, summing to 17 h.", "VASP, rev-vdW-DF2 relaxation in a fixed cell for the elastic constants, unfinished (10 atoms, 11×11×11 k-mesh, spin-polarised): 6.0 h on 16 vCPUs (AMD EPYC).", "Together these used 366 vCPU-hours."]}}